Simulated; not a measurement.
{"formula": "Cu2ZnZrS4", "space_group": "I-42m", "property": "Pockels effect", "method": {"name": "r²SCAN perturbation theory for χ⁽²⁾, the Raman tensors, the Born charges and the vibrations at Γ, in a clamped cell at 0 K and at low optical frequency", "program": "The DFT code, with our own scripts for combining those by Veithen, Gonze and Ghosez's formula", "known_error": "In our tests on three crystals whose gaps in r²SCAN are under 1.5 eV, CdSe's r was 0.9 times the measured one, GaAs's 1.4 times, and CuCl's had the wrong sign."}, "notes": ["r is in Voigt's notation, with x, y and z along a, b and c. Symmetry gives the entries that aren't listed, and all change sign in the inverted crystal.", "Each largest value is over all polarisations of the light and directions of the field. The field's sense, which isn't given, is the one that makes r positive, and its parts' signs follow that.", "A field E changes the refractive index n by −n³rE/2.", "Copper's filled 3d levels lie too high in r²SCAN, which often makes the gap far too narrow, so the electrons' response may be several times too large.", "The remaining notes are on the crystal's structure and ground state.", "r²SCAN puts Cu's and Ag's filled d levels too high, so such a compound's gap is typically 0.6 to 1.1 eV too narrow, and can close."], "structure": {"cell": {"a": 5.475, "c": 10.6}, "sites": [["Cu", "4d", 0, 0.5, 0.25], ["Zn", "2a", 0, 0, 0], ["Zr", "2b", 0, 0, 0.5], ["S", "8i", 0.2421, 0.2421, 0.1317]], "relaxed_in": "r²SCAN", "starting_structure": "a calculated one from the Alexandria database"}, "values": {"largest_r_pm_per_V": 3.94, "largest_n3r_pm_per_V": 92.2, "largest_n3r_over_the_permittivity_along_the_field_pm_per_V": 8.17, "of_the_largest_r": {"light_polarised": "at θ = 51° from z and φ = 45° from x", "field": "at θ = 64° from z and φ = 45° from x", "electrons_part_pm_per_V": 2.64, "ions_part_pm_per_V": 1.29, "clamped_permittivity_along_the_field": 11.3, "vibrations_that_give_most": [{"frequency_cm-1": 242, "part_pm_per_V": 0.96, "kinetic_energy": "73% on S and 23% on Cu"}, {"frequency_cm-1": 354, "part_pm_per_V": 0.41, "kinetic_energy": "71% on S and 29% on Zr"}, {"frequency_cm-1": 71, "part_pm_per_V": -0.29, "kinetic_energy": "45% on Cu, 24% on Zr, 19% on S and 12% on Zn"}]}, "r_pm_per_V": {"r41": -3.6, "r63": -2.9}, "electrons_parts_pm_per_V": {"r41": -2.27, "r63": -2.44}, "ions_parts_pm_per_V": {"r41": -1.33, "r63": -0.47}, "refractive_indices_for_light_polarised": {"across c": 2.82, "along c": 2.92}}, "ground_state": {"method": "r²SCAN", "program": "dft", "energy_above_hull_meV_per_atom": 68, "magnetic_order": "none"}, "notes_on_the_results": {"notes": ["The electrons' response keeps r²SCAN's own gap, which is about 1.3 eV on its k-mesh, though a mesh can miss the band edges. The cell is clamped, as above its acoustic resonances, so the part that a piezoelectric strain adds is left out.", "The product n³r is largest for about the same light and field as r.", "The ratio of n³r to the clamped permittivity along the field is largest for about the same light and field as r."]}, "run_times": {"this_property": ["r²SCAN DFPT Raman tensors and χ⁽²⁾ with their ground state (8 atoms, 5×5×5 k-mesh, further k-points of its own for the field's response): 46 s on 16 vCPUs (Intel Xeon).", "r²SCAN DFPT Γ-point phonons, permittivity and Born charges with their ground state (8 atoms, 147 k-points, further k-points of its own for the field's response): 47 s on 16 vCPUs (Intel Xeon).", "Together these used 25 vCPU-minutes."]}}